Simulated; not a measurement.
{"formula": "K2PtCl4", "space_group": "P4/mmm", "property": "Seebeck coefficient against doping and temperature", "of": {"carriers": "electrons"}, "method": {"name": "Boltzmann equation at a constant relaxation time, on HSE06's bands with spin–orbit coupling, as our own script fitted them to its levels and r²SCAN's", "program": "The DFT code and BoltzTraP2 26.3.1", "known_error": "In our only tests with gaps over 1 eV in r²SCAN, on three oxides and TiCoSb, whose gaps reach 2.2 eV, it fell short of all 14 measured coefficients, typically by a third."}, "notes": ["BoltzTraP2 interpolated the bands from 115 k-points that symmetry leaves distinct, and misses further points near the edges by about 1 meV.", "Each mass is that of one parabolic band with as many electrons and the same conductivity or Seebeck coefficient.", "While one sign of carrier conducts, the coefficient depends on how the relaxation time changes with energy, and not on its length. The second set of values has scattering in proportion to the density of states, which in doped crystals missed measurements by more, nearly always falling short, and sometimes had the wrong sign.", "The highest power factor is sought among the dopings of 10¹⁷ to 10²¹ per cm³ that give the coefficient the carriers' own sign, and leave the Fermi level within 0.5 eV of the gap.", "Doping only moves the Fermi level in the static crystal's bands, which is crude at 10²¹ per cm³. Phonon drag and polarons are left out, and whether the crystal can be so doped or so heated isn't calculated.", "The remaining notes are on the crystal's structure and ground state.", "In our tests on compounds of Rh, Ir, Pd, Pt or Au with oxygen or a halogen, the gap in r²SCAN+rVV10 was typically 30 to 50% narrower than HSE06's, which may itself be too wide.", "With spin–orbit coupling a gap in r²SCAN+rVV10 is usually too narrow, so it needn't be nearer the real one than the gap without."], "caution": "Some of these results are doubtful; see the notes after them.", "structure": {"cell": {"a": 6.958, "c": 4.045}, "sites": [["K", "2e", 0, 0.5, 0.5], ["Pt", "1a", 0, 0, 0], ["Cl", "4j", 0.2351, 0.2351, 0]], "relaxed_in": "r²SCAN+rVV10", "starting_structure": "a measured one from the Crystallography Open Database"}, "values": {"net_doping_per_cm3": [1e+18, 1e+19, 1e+20, 1e+21], "seebeck_coefficient_microvolt_per_K": {"300 K": [-524, -328, -149, -44], "600 K": [-622, -424, -233, -80], "900 K": [-675, -477, -282, -106]}, "seebeck_coefficient_with_scattering_by_density_of_states_microvolt_per_K": {"300 K": [-468, -274, -103, -28], "600 K": [-560, -363, -176, -50], "900 K": [-616, -418, -226, -69]}, "seebeck_coefficient_by_axis_microvolt_per_K": {"a": {"300 K": [-525, -328, -150, -45], "600 K": [-623, -426, -235, -81], "900 K": [-676, -478, -284, -107]}, "c": {"300 K": [-513, -316, -134, -1], "600 K": [-587, -389, -194, -20], "900 K": [-624, -426, -229, -41]}}, "conductivity_over_relaxation_time_1e18_per_ohm_m_s": {"300 K": [0.032, 0.32, 3.1, 26], "600 K": [0.03, 0.3, 2.9, 25], "900 K": [0.027, 0.27, 2.7, 23]}, "conductivity_over_relaxation_time_by_axis_1e18_per_ohm_m_s": {"a": {"300 K": [0.045, 0.45, 4.4, 38], "600 K": [0.043, 0.42, 4.2, 36], "900 K": [0.04, 0.39, 3.9, 34]}, "c": {"300 K": [0.0048, 0.047, 0.44, 1.7], "600 K": [0.0037, 0.037, 0.34, 1.6], "900 K": [0.0028, 0.028, 0.26, 1.4]}}, "fermi_level_above_the_conduction_band_bottom_eV": {"300 K": [-0.09, -0.03, 0.05, 0.24], "600 K": [-0.24, -0.12, 0.01, 0.23], "900 K": [-0.42, -0.24, -0.05, 0.21]}, "conductivity_mass_in_electron_masses": {"300 K": [0.89, 0.89, 0.91, 1.1], "600 K": [0.95, 0.95, 0.97, 1.1], "900 K": [1.0, 1.0, 1.1, 1.2]}, "seebeck_mass_in_electron_masses": {"300 K": [1.3, 1.3, 1.3, 1.5], "600 K": [1.4, 1.4, 1.4, 1.4], "900 K": [1.4, 1.4, 1.4, 1.3]}, "highest_power_factor_over_relaxation_time_1e10_W_per_m_K2_s": {"300 K": 7.0, "600 K": 20, "900 K": 30}, "doping_at_that_power_factor_per_cm3": {"300 K": 2e+20, "600 K": 4e+20, "900 K": 5e+20}, "seebeck_coefficient_at_that_power_factor_microvolt_per_K": {"300 K": -121, "600 K": -137, "900 K": -161}, "gap_of_these_bands_eV": 3.09}, "ground_state": {"method": "r²SCAN+rVV10", "program": "dft", "energy_above_hull_meV_per_atom": 16, "magnetic_order": "none"}, "notes_on_the_results": {"notes": ["The bands are r²SCAN's, corrected by a fit to HSE06's own levels at 41 k-points. Near the edges the fit misses a point that is left out of it by about 1 meV, on average.", "The bands have a gap of 3.09 eV, against a gap of 1.87 eV in r²SCAN with spin–orbit coupling.", "Within 0.3 eV of their bottom, the conduction bands have minima at M (one valley). Valleys with a barrier of under 15 meV between them count as one.", "The values without an axis are for grains of all orientations side by side. It can conduct under 5% as well along c as it does at best, so the coefficient there is of little use."]}, "run_times": {"this_property": ["r²SCAN single point, 2 runs (7 atoms): 7 s (48 k-points) and 10 s (192 k-points) on 4 vCPUs (AMD EPYC).", "r²SCAN single point with band energies, 3 runs (7 atoms, 48 k-points): from 6 s (bands at 5 k-points) to 9 s (bands at 54 k-points) on 4 vCPUs (AMD EPYC), summing to 22 s.", "r²SCAN+SOC single point with band energies, 2 runs (7 atoms, 48 k-points): 7 s (bands at 33 k-points) and 12 s (bands at 92 k-points) on 16 vCPUs (AMD EPYC).", "r²SCAN+SOC single point with band energies, 3 runs (7 atoms, 48 k-points): from 8 s (bands at 7 k-points) to 14 s (bands at 19 k-points) on 4 vCPUs (AMD EPYC), summing to 35 s.", "Gaussian-process model of a hybrid's correction to the bands, 3 runs: 1 s each on 4 vCPUs (AMD EPYC), summing to 3 s.", "HSE06+SOC single point with band energies, 2 runs (7 atoms, 45 k-points, light settings): 51 s (bands at 14 k-points) and 53 s (bands at 18 k-points) on 16 vCPUs (AMD EPYC).", "BoltzTraP2, band interpolation and Boltzmann transport (7 atoms, 4 bands, 115 irreducible k-points): 3 s on 4 vCPUs (AMD EPYC).", "BoltzTraP2, band interpolation and search for valleys (7 atoms, 4 bands, 115 irreducible k-points): 2 s on 4 vCPUs (AMD EPYC).", "Together these used 38 vCPU-minutes."]}}